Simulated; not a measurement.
{"formula": "Y7SiSe5", "space_group": "Cmcm", "property": "plasma frequency and Fermi velocity", "method": {"name": "r²SCAN", "program": "The DFT code and BoltzTraP2 26.3.1", "known_error": "In our tests on 28 metals, its plasma frequencies missed the measured ones by 13% in the median and were mostly too high, most of all in the magnets Fe and FeSn, at 1.7 and 2.6 times the measured."}, "notes": ["BoltzTraP2 interpolated the bands from 1104 irreducible k-points. The sums over the Fermi surface are at 300 K, without spin–orbit coupling. The plasma frequency is Drude's, unscreened. All electrons are taken to have one mean free path λ, which isn't calculated. Correlations that make electrons heavier are left out."], "structure": {"cell": {"a": 4.044, "b": 13.269, "c": 23.954}, "sites": [["Y", "4c", 0, 0.4618, 0.25], ["Y", "8f", 0, 0.0969, 0.6214], ["Y", "8f", 0, 0.1934, 0.1817], ["Y", "8f", 0, 0.3614, 0.5381], ["Si", "4c", 0, 0.8078, 0.25], ["Se", "4a", 0, 0, 0], ["Se", "8f", 0, 0.2769, 0.0719], ["Se", "8f", 0, 0.4493, 0.6437]], "relaxed_in": "r²SCAN", "starting_structure": "a calculated one from the Alexandria database"}, "values": {"plasma_frequency_eV": 2.11, "rms_fermi_velocity_1e5_m_per_s": 3.04, "resistivity_times_mean_free_path_1e-16_ohm_m2": 36.0, "lowest_plasma_frequency_eV": 1.83, "highest_plasma_frequency_eV": 2.35, "resistivity_times_mean_free_path_along_best_axis_1e-16_ohm_m2": 28.6, "resistivity_times_mean_free_path_along_worst_axis_1e-16_ohm_m2": 44.5}, "ground_state": {"method": "r²SCAN", "program": "dft", "energy_above_hull_meV_per_atom": 59, "magnetic_order": "none"}, "notes_on_the_results": {"notes": ["The plasma frequency is 2.35 eV along a, 2.12 along b and 1.83 along c, with a root mean square of 2.11. On their own k-mesh, these sums have 0.46 states per eV and atom at the Fermi level.", "The resistivity times λ is 28.6 × 10⁻¹⁶ Ω m² along a, 38.7 along b and 44.5 along c, with a harmonic mean of 36.0."]}, "run_times": {"this_property": ["r²SCAN single point with band energies, 9 runs (26 atoms, 80 k-points): from 40 s (bands at 44 k-points) to 5.3 min (bands at 1,104 k-points) on 16 vCPUs, summing to 22 min.", "BoltzTraP2, band interpolation and Boltzmann transport, 5 runs (26 atoms, 11 bands): from 3 s (44 irreducible k-points) to 13 s (1,104 irreducible k-points) on 4 vCPUs, summing to 27 s.", "Together these used 5.9 vCPU-hours."]}}